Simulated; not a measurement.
{"formula": "Cs2MnH6", "space_group": "P6_3mc", "property": "magnetic ground state among collinear orders", "method": {"name": "r²SCAN", "program": "dft", "known_error": "On insulators without a U in our tests, it told rightly whether a magnet has a net moment or is an antiferromagnet in 124 of 135, missed measured ordered moments by 0.4 μB on average, and gave an order to 9 of 22 that really have none. Its competing phases and elements may have used any of our builds. Put on one zero, their energies agreed within 0.13 meV per atom in nine of ten, but about one magnetic run in fifty ended in another state."}, "notes": ["The moments are spins alone, and a site's is that within a sphere whose radius is about 0.4 of its atom's shortest bond.", "A label such as H1 counts that element's sites, in the structure's order."], "caution": "Some of these results are doubtful; see the notes after them.", "structure": {"cell": {"a": 6.232, "c": 10.071}, "sites": [["Cs", "2a", 0, 0, 0], ["Cs", "2b", "1/3", "2/3", 0.2275], ["Mn", "2b", "1/3", "2/3", 0.8402], ["H", "6c", 0.2022, 0.7978, 0.7541], ["H", "6c", 0.4534, 0.5466, 0.9395]], "relaxed_in": "r²SCAN", "starting_structure": "a calculated one from the Alexandria database"}, "values": {"magnetic_order": "ferromagnetic", "kind_of_order_is_decided_in_this_method": false, "net_moment_μB_per_formula_unit": 3.0, "magnetisation_T": 0.21, "site_moments_μB": {"Mn": 2.38, "H1": -0.03, "H2": -0.04}, "list_of_orders": [{"order": "parallel spins", "energy_meV_per_magnetic_atom": 0}, {"order": "spins opposed in 1/3 of the Mn–Mn pairs at 6.19 Å and 2/3 at 6.23 Å", "energy_meV_per_magnetic_atom": 0.1}, {"order": "spins opposed in half of the Mn–Mn pairs at 6.19 Å and 2/3 at 6.23 Å", "energy_meV_per_magnetic_atom": 0.2}, {"order": "spins opposed in 2/3 of the Mn–Mn pairs at 6.19 Å and 2/3 at 6.23 Å", "energy_meV_per_magnetic_atom": 0.3}, {"order": "spins opposed in all of the Mn–Mn pairs at 6.19 Å and none at 6.23 Å", "energy_meV_per_magnetic_atom": 0.7}]}, "ground_state": {"method": "r²SCAN", "program": "dft", "energy_above_hull_meV_per_atom": 12}, "notes_on_the_results": {"notes": ["By their coarse meshes of k-points, the list's energies can be several meV off.", "The lowest orders that were compared lie within 1 meV per magnetic atom of each other, so in this method the crystal would order only below about 10 K, if at all, unless other pairs of spins couple more strongly.", "The crystal lies 12 meV per atom above another structure of this formula, one built by analogy with a form of Cs₂MnF₆, in space group Fm-3m.", "The magnetic order is undecided, since the lowest states are too close to rank with confidence. One of them has opposed spins and no net moment, and the values are for another.", "This is the lowest state found from seven collinear starts. The list's distances and energies, per Mn, are from rougher runs with fewer k-points, on the structure relaxed from parallel spins. With the full k-points, and relaxed only where that promised a gain, the best other state lies 0.1 meV per Mn higher. In the rougher runs, an opposed order at +0.7 meV per Mn has a gap in r²SCAN that is 0.07 eV narrower than parallel spins'. The list leaves out further states, from +0.3 up.", "Without a U, the gap in r²SCAN of a compound with moments on an open d shell can be several times too narrow."]}}